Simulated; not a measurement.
{"formula": "ZrTa2Pd9", "space_group": "I4/mmm", "property": "relaxed structure and formation energy", "method": {"name": "r²SCAN", "program": "dft", "known_error": "On alloys and other crystals with few anions or none in our tests, it missed measured formation enthalpies by 0.05 eV per atom and volumes by 1.5% on average. Its competing phases and elements may have used any of our builds. Put on one zero, their energies agreed within 0.13 meV per atom in nine of ten, but about one magnetic run in fifty ended in another state."}, "notes": ["A learned potential took the relaxation's first steps, and DFT finished it. No distortion of lower symmetry was looked for, except any that an order of spins or orbitals brings, so the crystal may be unstable against one.", "The values with spin–orbit coupling rest on a further run, with no atom moved. All the others leave it out.", "The hull is built from a list of measured and predicted phases of these elements, in the same method. Most of those were relaxed by a learned potential and then loosely by DFT, which in a few left the potential's cell as it was.", "In our tests the cohesive energies of 22 transition metals missed by 0.4 eV per atom on average, and a compound carries its elements' errors in proportion.", "The states at the Fermi level are averaged over about 0.1 eV.", "A label such as Pd1 counts that element's sites, in the structure's order.", "The formation energy is relative to ω-Zr (lower in r²SCAN than its usual form), bcc Ta and fcc Pd (ferromagnetic in r²SCAN, unlike the real metal; the moments lower that metal by about 10 meV per Pd atom).", "Our list of phases has no other structure of this formula, so none was compared."], "values": {"formation_energy_eV_per_atom": -0.589, "energy_above_hull_meV_per_atom": 14, "cohesive_energy_eV_per_atom": 5.46, "band_gap_eV": 0.0, "states_at_fermi_level_per_eV_per_atom": 0.31, "unenhanced_sommerfeld_coefficient_mJ_per_K2_per_mol_of_atoms": 0.74, "density_g_per_cm3": 12.6, "volume_Å3_per_atom": 15.49, "magnetic_order": "none", "formation_energy_with_spin_orbit_eV_per_atom": -0.589, "band_gap_with_spin_orbit_eV": 0.0, "states_at_fermi_level_with_spin_orbit_per_eV_per_atom": 0.32, "dimensions_of_bonding": 3, "is_polar": false, "nearest_neighbours_Å": {"Ta–Pd": 2.75, "Pd–Pd": 2.77, "Zr–Pd": 2.77}, "neighbours": {"Zr": "12 Pd (4 at 2.77 and 8 at 2.87 Å) [cuboctahedron]", "Ta": "12 Pd (4 at 2.75, 4 at 2.77 and 4 at 2.80 Å) [cuboctahedron]", "Pd1": "4 Zr at 2.77 Å and 8 Pd at 2.87 Å [cuboctahedron]", "Pd2": "8 Pd (4 at 2.77 and 4 at 2.78 Å) and 4 Ta at 2.80 Å [cuboctahedron]", "Pd3": "4 Ta at 2.77 Å and 8 Pd at 2.78 Å [cuboctahedron]", "Pd4": "2 Ta at 2.75 Å, 8 Pd (4 at 2.77, 2 at 2.78 and 2 at 2.87 Å) and 2 Zr at 2.87 Å [cuboctahedron]"}, "shortest_distances_of_other_pairs_Å": {"Zr–Zr": 3.92, "Ta–Ta": 3.92}, "lowest_mixture_of_other_formulas": [{"formula": "TaPd3", "space_group": "I4/mmm", "share_of_atoms": 0.667, "formation_energy_eV_per_atom": -0.481, "structure_is_from": "the Materials Project"}, {"formula": "ZrPd3", "space_group": "P6_3/mmc", "share_of_atoms": 0.333, "formation_energy_eV_per_atom": -0.847, "structure_is_from": "the Materials Project"}], "energy_above_that_mixture_meV_per_atom": 14}, "structure": {"cell": {"a": 3.923, "c": 24.155}, "sites": [["Zr", "2a", 0, 0, 0], ["Ta", "4e", 0, 0, 0.333], ["Pd", "2b", 0, 0, 0.5], ["Pd", "4d", 0, 0.5, 0.25], ["Pd", "4e", 0, 0, 0.1685], ["Pd", "8g", 0, 0.5, 0.0869]], "relaxed_in": "r²SCAN", "before_relaxation": {"source": "a calculated one, made by putting other elements into a structure from the Materials Project or the Crystallography Open Database and relaxing it with the learned potential PET-OMat", "space_group": "I4/mmm", "cell": {"a": 3.957, "c": 24.297}, "sites": [["Zr", "2a", 0, 0, 0], ["Ta", "4e", 0, 0, 0.3332], ["Pd", "2b", 0, 0, 0.5], ["Pd", "4d", 0, 0.5, 0.25], ["Pd", "4e", 0, 0, 0.1681], ["Pd", "8g", 0, 0.5, 0.0867]]}}, "notes_on_the_results": {"notes": ["No lower state came from starting with parallel or opposed spins."]}, "run_times": {"relaxation_and_ground_state": ["The learned potential PET-MAD, first guess at the structure, which DFT may not use (12 atoms): 10 s on 4 vCPUs (AMD EPYC).", "r²SCAN single point, 8 runs (12 atoms): from 6 s (49 k-points, spin-polarised) to 24 s (484 k-points) on 4 vCPUs (AMD EPYC), summing to 1.9 min.", "r²SCAN single point, 4 runs (24 atoms, 100 k-points, spin-polarised, light settings): 15 to 23 s each on 16 vCPUs (AMD EPYC), summing to 75 s.", "r²SCAN relaxation (12 atoms, 200 k-points, 4 steps): 10 s on 16 vCPUs (AMD EPYC).", "r²SCAN single point with band energies (12 atoms, 256 k-points, bands at 119 k-points): 14 s on 16 vCPUs (AMD EPYC).", "r²SCAN single point with density of states (12 atoms, 144 k-points, 1,152-point k-mesh for the density of states): 14 s on 16 vCPUs (AMD EPYC).", "r²SCAN+SOC single point with density of states (12 atoms, 144 k-points, 1,152-point k-mesh for the density of states): 32 s on 16 vCPUs (AMD EPYC).", "Together these used 47 vCPU-minutes."]}}